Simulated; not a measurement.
{"series": "The residual resistivity of silicides with Si on sites of the other element, about 12 for each 100 of all the crystal's sites", "what_changes": "the host", "about": "These values are gathered from the members' own records, and the series may have further members that aren't given here. A pair of members is compared in the methods that have both. The methods disagree on it if two put it in opposite orders, each by more than any stated margin, and it's otherwise too close to tell if one is within that margin. Signs are counted likewise. A percentage is null where the mean size is within the margin. Agreement between methods doesn't show that they're right.", "quantities": [{"quantity": "the residual resistivity, in µΩ·cm", "methods_and_checks": ["The Kubo–Greenwood formula on plane-wave DFT in VASP, with our own extrapolation from an added scattering rate η to none, in three random supercells of about 200 sites, with their atoms at rest after relaxations by a learned potential and then PBEsol. The cells' scatter leaves a value unsure by several per cent or more, in all the methods alike, so close members' order is unsure. We didn't calculate whether a crystal would hold so much disorder. We compared about 680 of our results with about 3 defects for each 100 sites, in PBEsol, with the dilute limit by another method and program, which they needn't match exactly. In hosts with ample carriers, about 530 defects with no spin gave a median of 0.99 times that limit, with four fifths between 0.78 and 1.22 times, and all between 0.3 and 2.5. Another 70 weak scatterers, whose limit is under 5 µΩ·cm, gave 0.8 to 2.3 times, and 34 that were run with spin 0.2 to 1.9. In semimetals and other hosts with few carriers, 46 gave 0.1 to 3.3 times. That leaves out the cases that we call unresolved and ten whose guests lay in another place, and no larger amount was compared. The functionals share these errors, so their spread is no bound on them. This method narrowly passed its lab check on crystals. r²SCAN (or PBEsol, for three with moments) was off by a factor of 1.32 on average, where our limit for passing is 1.35, against the measured residual resistivities of 21 crystals with 2 to 26% of vacancies or solutes. It gave 0.6 to 1.3 times the measured value, but 3.5 times for one nitride whose perfect crystal is unstable. It put in the right order all ten pairs that differ only in amount, and whose measured values differ by over 20%. None had interstitials or exchanged atoms, and none was of NiAl, TiN, Ru, Mo, Rh or Ir."], "members": [{"member": "Co2Si (space group Pnma), with 12.0 for each 100 of all its sites, which is 18% of its Co sites", "PBEsol": 205.0, "r²SCAN": 206.0, "LDA": 198.0}, {"member": "CoSi (B20), with 12.0 for each 100 of all its sites, which is 24% of its Co sites", "note": "In the relaxation up to 57% of a cell's atoms on sites moved by over 0.6 Å, so the lattice has partly rebuilt itself, and the name says only how it began. A cell changed its shape by 9%, which a film's surroundings might not allow. A relaxation stopped early, with forces of up to 0.32 eV/Å and pressures of up to 0.2 GPa.", "r²SCAN": 273.0, "PBEsol": 252.0, "LDA": 249.0}, {"member": "CoSi2 (fluorite), with 12.1 for each 100 of all its sites, which is 36% of its Co sites", "note": "A cell changed its shape by 5%, which a film's surroundings might not allow.", "r²SCAN": 144.0, "PBEsol": 132.0, "LDA": 130.0}, {"member": "IrSi (MnP type), with 12.0 for each 100 of all its sites, which is 24% of its Ir sites", "note": "Above about 300 µΩ·cm, localisation and the functionals' too small gaps matter, so the true value may be far higher. In our other runs, in r²SCAN and PBEsol, this crystal distorted throughout a point defect's cell, so part of the value may come from the host's own distortion. A cell changed its shape by 12%, which a film's surroundings might not allow. So it may no longer have the named structure.", "r²SCAN": 427.0, "PBEsol": 398.0, "LDA": 393.0}, {"member": "Mo3Si (A15), with 12.0 for each 100 of all its sites, which is 16% of its Mo sites", "r²SCAN": 120.0, "PBEsol": 118.0, "LDA": 117.0}, {"member": "MoSi2 (C11b), with 12.2 for each 100 of all its sites, which is 37% of its Mo sites", "note": "The perfect crystal has few or slow carriers, which so few k-points sample poorly, so with few or weak defects the value may be off severalfold. In the relaxation up to 16% of a cell's atoms on sites moved by over 0.6 Å, so the lattice has partly rebuilt itself, and the name says only how it began.", "r²SCAN": 213.0, "PBEsol": 199.0, "LDA": 198.0}, {"member": "NbSi2 (C40), with 12.2 for each 100 of all its sites, which is 37% of its Nb sites", "note": "In the relaxation up to 23% of a cell's atoms on sites moved by over 0.6 Å, so the lattice has partly rebuilt itself, and the name says only how it began.", "r²SCAN": 190.0, "PBEsol": 180.0, "LDA": 181.0}, {"member": "Ni2Si (δ phase), with 12.0 for each 100 of all its sites, which is 18% of its Ni sites", "note": "In the relaxation up to 13 of a cell's atoms on sites moved by over 0.6 Å, so many of its defects may have changed their form, and the name says only how they began. A cell changed its shape by 5%, which a film's surroundings might not allow.", "r²SCAN": 90.2, "PBEsol": 88.3, "LDA": 87.0}, {"member": "NiSi (MnP type), with 12.0 for each 100 of all its sites, which is 24% of its Ni sites", "note": "In the relaxation up to 18 of a cell's atoms on sites moved by over 0.6 Å, so many of its defects may have changed their form, and the name says only how they began. A cell changed its shape by 12%, which a film's surroundings might not allow. So it may no longer have the named structure.", "r²SCAN": 86.6, "PBEsol": 82.3, "LDA": 81.4}, {"member": "NiSi2 (fluorite), with 12.1 for each 100 of all its sites, which is 36% of its Ni sites", "note": "In the relaxation up to 32% of a cell's atoms on sites moved by over 0.6 Å, so the lattice has partly rebuilt itself, and the name says only how it began. A cell changed its shape by 11%, which a film's surroundings might not allow.", "r²SCAN": 125.0, "PBEsol": 109.0, "LDA": 108.0}, {"member": "Pd2Si (Fe2P type), with 12.2 for each 100 of all its sites, which is 18% of its Pd sites", "note": "In our other runs, in r²SCAN, this crystal distorted easily beside a defect, so part of the value may come from the host's own distortion. In the relaxation up to 28% of a cell's atoms on sites moved by over 0.6 Å, so the lattice has partly rebuilt itself, and the name says only how it began. A cell changed its shape by 4%, which a film's surroundings might not allow.", "r²SCAN": 163.0, "PBEsol": 157.0, "LDA": 156.0}, {"member": "PtSi (MnP type), with 12.0 for each 100 of all its sites, which is 24% of its Pt sites", "note": "Even with no defects, the shaken crystal's atoms ended 0.10 Å (rms) from the sites that another functional gave, so the host is unstable, or its structure depends on the functional. Its own distortion is in these values and in the perfect crystal's. In our other runs, in r²SCAN, this crystal distorted throughout a point defect's cell, so part of the value may come from the host's own distortion. In the relaxation up to 20% of a cell's atoms on sites moved by over 0.6 Å, so the lattice has partly rebuilt itself, and the name says only how it began. A cell changed its shape by 6%, which a film's surroundings might not allow. A relaxation stopped early, with forces of up to 0.27 eV/Å and pressures of up to 0.3 GPa.", "r²SCAN": 217.0, "PBEsol": 204.0, "LDA": 203.0}, {"member": "RhSi (MnP type), with 12.0 for each 100 of all its sites, which is 24% of its Rh sites", "note": "The perfect crystal should give zero, but gives 27 µΩ·cm in r²SCAN, 32 µΩ·cm in PBEsol and 32 µΩ·cm in LDA, as the fit can take low transitions between a crystal's own bands for scattering. But these cells' spectrum in PBEsol is flat on average up to 0.3 eV, and each method's value is within 10% of what its lowest 0.05 eV gives with no fit, so the fit probably doesn't err so here. The perfect crystal has few or slow carriers, which so few k-points sample poorly, so with few or weak defects the value may be off severalfold. A cell changed its shape by 13%, which a film's surroundings might not allow. So it may no longer have the named structure.", "r²SCAN": 286.0, "PBEsol": 269.0, "LDA": 268.0}, {"member": "RuSi (CsCl type), with 11.8 for each 100 of all its sites, which is 24% of its Ru sites", "note": "Above about 300 µΩ·cm, localisation and the functionals' too small gaps matter, so the true value may be far higher. In the relaxation up to 42% of a cell's atoms on sites moved by over 0.6 Å, so the lattice has partly rebuilt itself, and the name says only how it began. A cell changed its shape by 5%, which a film's surroundings might not allow. A relaxation stopped early, with forces of up to 0.26 eV/Å and pressures of up to 0.1 GPa.", "r²SCAN": 400.0, "PBEsol": 365.0, "LDA": 359.0}, {"member": "TaSi2 (C40), with 12.2 for each 100 of all its sites, which is 37% of its Ta sites", "note": "In the relaxation up to 18% of a cell's atoms on sites moved by over 0.6 Å, so the lattice has partly rebuilt itself, and the name says only how it began.", "r²SCAN": 173.0, "PBEsol": 163.0, "LDA": 164.0}, {"member": "TiSi (FeB type), with 12.0 for each 100 of all its sites, which is 24% of its Ti sites", "note": "The perfect crystal should give zero, but gives 36 µΩ·cm in r²SCAN, 36 µΩ·cm in PBEsol and 36 µΩ·cm in LDA, as the fit can take low transitions between a crystal's own bands for scattering. But these cells' spectrum in PBEsol is flat on average up to 0.3 eV, and each method's value is within 10% of what its lowest 0.05 eV gives with no fit, so the fit probably doesn't err so here. The perfect crystal has few or slow carriers, which so few k-points sample poorly, so with few or weak defects the value may be off severalfold. In the relaxation up to 19% of a cell's atoms on sites moved by over 0.6 Å, so the lattice has partly rebuilt itself, and the name says only how it began.", "r²SCAN": 170.0, "PBEsol": 168.0, "LDA": 169.0}, {"member": "TiSi2 (C49), with 12.1 for each 100 of all its sites, which is 36% of its Ti sites", "note": "In the relaxation up to 24% of a cell's atoms on sites moved by over 0.6 Å, so the lattice has partly rebuilt itself, and the name says only how it began. A relaxation stopped early, with forces of up to 0.38 eV/Å and pressures of up to 0.3 GPa.", "r²SCAN": 147.0, "PBEsol": 143.0, "LDA": 144.0}, {"member": "TiSi2 (C54), with 11.9 for each 100 of all its sites, which is 36% of its Ti sites", "note": "In the relaxation up to 19% of a cell's atoms on sites moved by over 0.6 Å, so the lattice has partly rebuilt itself, and the name says only how it began. A cell changed its shape by 4%, which a film's surroundings might not allow. A relaxation stopped early, with forces of up to 0.12 eV/Å and pressures of up to 0.1 GPa.", "r²SCAN": 125.0, "PBEsol": 122.0, "LDA": 123.0}, {"member": "VSi2 (C40), with 12.2 for each 100 of all its sites, which is 37% of its V sites", "note": "The perfect crystal should give zero, but gives 17 µΩ·cm in r²SCAN, 19 µΩ·cm in PBEsol and 19 µΩ·cm in LDA, as the fit can take low transitions between a crystal's own bands for scattering. But these cells' spectrum in PBEsol is flat on average up to 0.3 eV, and each method's value is within 10% of what its lowest 0.05 eV gives with no fit, so the fit probably doesn't err so here. The perfect crystal has few or slow carriers, which so few k-points sample poorly, so with few or weak defects the value may be off severalfold. In the relaxation up to 14% of a cell's atoms on sites moved by over 0.6 Å, so the lattice has partly rebuilt itself, and the name says only how it began. A relaxation stopped early, with forces of up to 0.11 eV/Å and pressures of up to 0.3 GPa.", "r²SCAN": 185.0, "PBEsol": 174.0, "LDA": 175.0}, {"member": "WSi2 (C11b), with 12.2 for each 100 of all its sites, which is 37% of its W sites", "note": "The perfect crystal has few or slow carriers, which so few k-points sample poorly, so with few or weak defects the value may be off severalfold. In the relaxation up to 17% of a cell's atoms on sites moved by over 0.6 Å, so the lattice has partly rebuilt itself, and the name says only how it began.", "r²SCAN": 186.0, "PBEsol": 176.0, "LDA": 176.0}, {"member": "ZrSi2 (C49), with 11.8 for each 100 of all its sites, which is 35% of its Zr sites", "note": "In the relaxation up to 20% of a cell's atoms on sites moved by over 0.6 Å, so the lattice has partly rebuilt itself, and the name says only how it began. A relaxation stopped early, with forces of up to 0.24 eV/Å and pressures of up to 0.3 GPa.", "r²SCAN": 156.0, "PBEsol": 149.0, "LDA": 150.0}], "agreement": {"margin": 2.0, "all methods": {"on_each_member's_sign": {"agree": 21, "disagree": 0}, "on_each_pair's_order": {"agree": 204, "disagree": 3, "too_close_to_tell": 3}}, "r²SCAN against PBEsol": {"on_each_member's_sign": {"agree": 21, "disagree": 0}, "on_each_pair's_order": {"agree": 204, "disagree": 3, "too_close_to_tell": 3}, "mean_difference": 10.9, "mean_absolute_difference_as_percent_of_the_mean_size": 5.9, "mean_absolute_difference_in_changes_between_members_as_percent_of_their_mean_size": 11.3}, "LDA against PBEsol": {"on_each_member's_sign": {"agree": 21, "disagree": 0}, "on_each_pair's_order": {"agree": 207, "disagree": 0, "too_close_to_tell": 3}, "mean_difference": -1.15, "mean_absolute_difference_as_percent_of_the_mean_size": 1.0, "mean_absolute_difference_in_changes_between_members_as_percent_of_their_mean_size": 2.9}}}]}